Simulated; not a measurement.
{"formula": "BiCrNbO6", "space_group": "Cmm2", "property": "band gap and magnetic moments under pressure", "method": {"name": "r²SCAN+U (U = 1 eV on Cr), from cells of slightly less and more volume with the shape and atoms relaxed, at 0 K", "program": "dft", "known_error": "In our tests of r²SCAN on nine mostly stiff crystals without moments, the gap's dE/d ln V was on average 1.0 eV from the measured one and its dE/dP 7 meV per GPa, though a soft crystal's error per GPa can be many times that, and those tests say nothing of a magnet's slopes."}, "notes": ["The slopes leave out spin–orbit coupling, which can change them.", "The remaining notes are on the crystal's structure and ground state.", "In our tests on oxides, the gap in r²SCAN with a U missed measured ones by 0.5 eV on average, and was about as often too wide as too narrow.", "r²SCAN+U can choose the wrong magnetic order, or give one to a crystal that really has none."], "caution": "Some of these results are doubtful; see the notes after them.", "structure": {"cell": {"a": 6.701, "b": 6.844, "c": 9.562}, "sites": [["Bi", "2a", 0, 0, 0], ["Bi", "2b", 0, 0.5, 0.4867], ["Cr", "2a", 0, 0, 0.3298], ["Cr", "2b", 0, 0.5, 0.8172], ["Nb", "2a", 0, 0, 0.6621], ["Nb", "2b", 0, 0.5, 0.1525], ["O", "4d", 0.1841, 0, 0.4907], ["O", "4d", 0.2074, 0, 0.7953], ["O", "4d", 0.2098, 0, 0.1827], ["O", "4e", 0, 0.2958, 0.3191], ["O", "4e", 0, 0.3027, 0.6607], ["O", "4e", 0, 0.328, 0.9906]], "relaxed_in": "r²SCAN+U (U = 1 eV on Cr)", "starting_structure": "a calculated one from the Alexandria database"}, "values": {"gap_slope_with_pressure_meV_per_GPa": 1.4, "gap_slope_with_log_volume_eV": -0.26, "least_direct_gap_slope_with_log_volume_eV": -1.75, "log_moment_slope_with_log_volume": 0.23, "hydrostatic_bulk_modulus_GPa": 184}, "ground_state": {"method": "r²SCAN+U", "program": "dft", "energy_above_hull_meV_per_atom": 120, "band_gap_eV": 0.27, "band_gap_with_spin_orbit_eV": 0.29, "magnetic_order": "ferrimagnetic"}, "notes_on_the_results": {"notes": ["With 1% less and more volume (steps of 0.01 in ln V), and the shape and atoms relaxed, in the same magnetic order, the pressure changes by +1.89 and −1.79 GPa, which is a bulk modulus of 184 GPa. Each 1% of volume changes a by 0.36%, b by 0.41% and c by 0.22%.", "The r²SCAN+U gap changes by +3 meV when squeezed and by −2 meV when stretched, so dE/d ln V is −0.26 eV and dE/dP is 1.4 meV per GPa.", "The least direct gap changes by +18 meV when squeezed and by −17 meV when stretched, so its dE/d ln V is −1.75 eV and its dE/dP is 9.5 meV per GPa.", "The integral of the spin density's size, which is 0.35 μB per atom, changes by −0.23% when squeezed and by +0.23% when stretched, so d ln m/d ln V is 0.23.", "A slope of under 1 eV in the volume is within the method's error, so even its sign is unsure.", "The remaining notes are on the crystal's structure and ground state.", "The crystal's relaxation began in space group P4_2nm with 18 atoms in the primitive cell, and didn't keep that symmetry.", "Its opposed Cr moments are equal, as in an antiferromagnet, and it counts as ferrimagnetic only because no symmetry relates their sites.", "Against the structure on which the magnetic orders were first compared, the lowest one's relaxation strains the crystal by up to 1.1% and shifts atoms by up to 0.15 Å."]}, "run_times": {"this_property": ["r²SCAN+U relaxation in a fixed cell, 6 runs (36 atoms, 96 k-points, spin-polarised): from 78 s (2 steps) to 4.4 min (9 steps) on 16 vCPUs (AMD EPYC), summing to 18 min.", "r²SCAN+U single point, 3 runs (18 atoms, 192 k-points, spin-polarised): 16 to 20 s each on 16 vCPUs (AMD EPYC), summing to 55 s.", "r²SCAN+U single point with band energies, 3 runs (18 atoms, 192 k-points, spin-polarised): from 34 s to 40 s (both of those: bands at 104 k-points) on 16 vCPUs (AMD EPYC), summing to 1.8 min.", "Together these used 5.6 vCPU-hours."]}}